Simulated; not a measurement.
{"formula": "Y3Ag2In4", "space_group": "C2/m", "property": "Bader charges", "method": {"name": "r²SCAN, with Bader's analysis of the density", "program": "our DFT code", "known_error": "In our tests on over 100 crystals, our DFT code's and VASP's mean charges of an element differed by 0.01 e in the median, and by about 0.3 e at most, in perchlorates, where our DFT code's match a calculation with all the electrons."}, "notes": ["A Bader charge is not an oxidation state: in a salt it's usually smaller, and in an alloy it also counts how the atoms share the space.", "Our own script averages the atoms' charges, and gives any maximum of the density on a bond between two like atoms of a non-metal or metalloid to those atoms.", "Electrons between the atoms, as in an electride, count as an atom's unless the density has a maximum there."], "caution": "The crystal's structure or ground state is in some doubt; see the notes after the results.", "structure": {"cell": {"a": 11.047, "b": 4.818, "c": 9.119, "beta": 116.13}, "sites": [["Y", "2a", 0, 0, 0], ["Y", "4i", 0.329, 0, 0.3457], ["Ag", "4i", 0.397, 0, 0.7271], ["In", "4i", 0.0387, 0, 0.3691], ["In", "4i", 0.2623, 0, 0.9202]], "relaxed_in": "r²SCAN", "starting_structure": "a calculated one from the Alexandria database"}, "values": {"mean_charges_e": {"Y": 1.57, "Ag": -0.93, "In": -0.71}, "mean_basin_volumes_Å3": {"Y": 17.8, "Ag": 26.2, "In": 28.0}}, "ground_state": {"method": "r²SCAN", "program": "our DFT code", "energy_above_hull_meV_per_atom": 14, "magnetic_order": "ferromagnetic"}, "notes_on_the_results": {"notes": ["The remaining notes are on the crystal's structure and ground state.", "DFT often gives a metal weak moments that the real one lacks, so this one's may not be real."]}, "run_times": {"this_property": ["Our DFT code, r²SCAN single point with Bader charges (9 atoms, 400 k-points, spin-polarised): 47 s on 16 vCPUs (AMD EPYC)."]}}